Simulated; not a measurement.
{"formula": "YZnInTe3", "space_group": "Cmcm", "property": "band gap under pressure", "method": {"name": "r²SCAN+rVV10, from cells of slightly less and more volume with the shape and atoms relaxed, at 0 K", "program": "dft", "known_error": "In our tests of r²SCAN on nine mostly stiff crystals without moments, the gap's dE/d ln V was on average 1.0 eV from the measured one and its dE/dP 7 meV per GPa, though a soft crystal's error per GPa can be many times that."}, "notes": ["The slopes leave out spin–orbit coupling, which can change them.", "The remaining notes are on the crystal's structure and ground state.", "Without spin–orbit coupling, a narrow gap in r²SCAN+rVV10 of a compound of Sb, Te, Hg or Tl can be too wide as well as too narrow."], "caution": "Some of these results are doubtful; see the notes after them.", "structure": {"cell": {"a": 4.311, "b": 14.998, "c": 11.442}, "sites": [["Y", "4a", 0, 0, 0], ["Zn", "4c", 0, 0.4653, 0.25], ["In", "4c", 0, 0.7565, 0.25], ["Te", "4c", 0, 0.0761, 0.25], ["Te", "8f", 0, 0.3619, 0.0628]], "relaxed_in": "r²SCAN+rVV10", "starting_structure": "a calculated one from the Open Quantum Materials Database"}, "values": {"gap_slope_with_pressure_meV_per_GPa": -148, "gap_slope_with_log_volume_eV": 3.98, "least_direct_gap_slope_with_log_volume_eV": 2.81, "hydrostatic_bulk_modulus_GPa": 26.9}, "ground_state": {"method": "r²SCAN+rVV10", "program": "dft", "energy_above_hull_meV_per_atom": 37, "band_gap_eV": 1.14, "band_gap_with_spin_orbit_eV": 1.06, "magnetic_order": "none"}, "notes_on_the_results": {"notes": ["With 2% less and more volume (steps of 0.02 in ln V), and the shape and atoms relaxed, the pressure changes by +0.57 and −0.51 GPa, which is a bulk modulus of 26.9 GPa. Each 1% of volume changes a by 0.18%, b by 0.53% and c by 0.29%.", "The r²SCAN+rVV10 gap changes by −80 meV when squeezed and by +79 meV when stretched, so dE/d ln V is 3.98 eV and dE/dP is −147.9 meV per GPa.", "The least direct gap changes by −57 meV when squeezed and by +56 meV when stretched, so its dE/d ln V is 2.81 eV and its dE/dP is −104.5 meV per GPa.", "Its elastic constants didn't settle whether the structure is mechanically stable, and these results are for it with its symmetry kept."]}, "run_times": {"this_property": ["r²SCAN+rVV10 relaxation in a fixed cell, 6 runs (12 atoms, 120 k-points): from 12 s (3 steps) to 26 s (5 steps) on 16 vCPUs (AMD EPYC), summing to 1.7 min.", "r²SCAN+rVV10 single point with band energies, 3 runs (12 atoms, 24 k-points, bands at 57 k-points): 10 to 11 s each on 16 vCPUs (AMD EPYC), summing to 31 s.", "Together these used 36 vCPU-minutes."]}}